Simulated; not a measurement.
{"formula": "KBaVCl6", "space_group": "P-31c", "property": "Bader charges", "method": {"name": "r²SCAN+U+rVV10 (U = 1 eV on V), with Bader's analysis of the density", "program": "our DFT code", "known_error": "In our tests on over 100 crystals, our DFT code's and VASP's mean charges of an element differed by 0.01 e in the median, and by about 0.3 e at most, in perchlorates, where our DFT code's match a calculation with all the electrons."}, "notes": ["A Bader charge is not an oxidation state: in a salt it's usually smaller, and in an alloy it also counts how the atoms share the space.", "Our own script averages the atoms' charges, and gives any maximum of the density on a bond between two like atoms of a non-metal or metalloid to those atoms.", "The remaining notes are on the crystal's structure and ground state.", "In our tests on five chlorides and bromides, the gap in r²SCAN with a U was up to 1.5 eV too narrow.", "r²SCAN+U+rVV10 can choose the wrong magnetic order, or give one to a crystal that really has none."], "caution": "The crystal's structure or ground state is in some doubt; see the notes after the results.", "values": {"mean_charges_e": {"K": 0.87, "Ba": 1.64, "V": 1.8, "Cl": -0.72}, "mean_basin_volumes_Å3": {"K": 21.5, "Ba": 28.8, "V": 9.3, "Cl": 33.6}}, "structure": {"cell": {"a": 7.354, "c": 11.377}, "sites": [["K", "2b", 0, 0, 0], ["Ba", "2c", "1/3", "2/3", 0.25], ["V", "2d", "2/3", "1/3", 0.25], ["Cl", "12i", 0.0675, 0.3984, 0.6288]], "relaxed_in": "r²SCAN+U+rVV10 (U = 1 eV on V)", "starting_structure": "a calculated one from the Alexandria database"}, "ground_state": {"method": "r²SCAN+U+rVV10", "program": "our DFT code", "energy_above_hull_meV_per_atom": 71, "magnetic_order": "ferromagnetic", "kind_of_order_is_decided_in_this_method": false}, "notes_on_the_results": {"notes": ["The remaining notes are on the crystal's structure and ground state.", "The magnetic order is undecided, since the lowest states are too close to rank with confidence. The spins lie 7.1 Å or more apart and hardly couple, so they would be paramagnetic at all but the lowest temperatures.", "The gap depends on the order: in r²SCAN+U+rVV10 and on the same k-points, another state, with opposed spins and no net moment, has a gap that is 0.05 eV wider."]}, "run_times": {"this_property": ["Our DFT code, r²SCAN+U+rVV10 single point with Bader charges (18 atoms, 96 k-points, spin-polarised): 31 s on 16 vCPUs (Intel Xeon)."]}}